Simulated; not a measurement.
{"formula": "FeNi4", "space_group": "I4/m", "property": "surface energy and work function", "of": {"face": "(1 1 0)", "termination": "Ni, with Ni at 0.79 Å and Fe at 1.58 Å beneath it as cut"}, "method": {"name": "r²SCAN on a slab", "program": "dft", "known_error": "In our r²SCAN tests on four faces of Fe and Ni, work functions were 0.25 to 1.0 eV too low, and Fe's mean surface energy matched measurement; other magnets' are untested."}, "notes": ["The slab was started in the crystal's magnetic order, and no other was tried at the face.", "The surface stress is rough: in our test on one face of a metal, it went from 0.8 to 1.9 N/m with the mesh and the thickness.", "The moments are sizes, for each element's outermost atoms, however deep those lie. Each is within a sphere whose radius is about 0.4 of its atom's shortest bond, so a change in that bond at the face changes the value by that alone.", "The cut breaks 58.1 Ni–Ni (2.47 to 2.48 Å) and 14.5 Fe–Ni (2.47 Å) bonds per nm², for the two new faces together.", "The slab is bare and stoichiometric. A learned potential (PET-OMat) chose its cut and starting positions, from which r²SCAN relaxed it. A reconstruction may have been missed, and no other thickness was tried.", "The remaining notes are on the crystal's structure and ground state.", "r²SCAN puts the magnetic metals Cr, Fe and Co too low in energy beside many of their compounds, so one that has been made can seem unstable, most of all where that element is among its competing phases.", "r²SCAN can give a metal moments that are too large, or that the real one lacks, and can choose the wrong order."], "values": {"surface_energy_J_per_m2": 2.67, "work_function_eV": 4.34, "tensile_surface_stress_averaged_over_directions_N_per_m": 1.7, "outer_atoms_move_out_from_slab_middle_A": {"Ni": -0.13}, "moment_within_spheres_of_topmost_atoms_μB": {"Ni": 0.94, "Fe": 3.1}, "their_moment_within_spheres_in_the_crystal_μB": {"Ni": 0.77, "Fe": 3.09}}, "measured": ["Measured on Ni80Fe20 (Fm-3m): work function 5 eV."], "structure": {"cell": {"a": 5.539, "c": 3.514}, "sites": [["Fe", "2a", 0, 0, 0], ["Ni", "8h", 0.1985, 0.3991, 0]], "relaxed_in": "r²SCAN", "starting_structure": "a calculated one from the Alexandria database", "slab": {"atoms": 15, "thickness_A": 11.8, "surface_cell": {"a": 3.51, "b": 4.29, "gamma": 65.8}}}, "ground_state": {"method": "r²SCAN", "program": "dft", "energy_above_hull_meV_per_atom": 44, "magnetic_order": "ferromagnetic"}, "run_times": {"this_property": ["The learned potential PET-OMat, first guess at the structure, which DFT may not use (5 atoms): 8 s on 4 vCPUs (AMD EPYC).", "The learned potential PET-OMat, screening and relaxations of candidate slabs, 3 runs (at most 96 atoms): from 36 s (1 face) to 1.7 min (15 faces) on 16 vCPUs (AMD EPYC), summing to 2.9 min.", "r²SCAN relaxation in a fixed cell (30 atoms, 54 k-points, spin-polarised, cell with vacuum, 4 steps): 2.9 min on 16 vCPUs (Intel Xeon).", "r²SCAN relaxation in a fixed cell (20 atoms, 81 k-points, spin-polarised, cell with vacuum, 5 steps): 8 s on one H100 GPU.", "r²SCAN single point (30 atoms, 117 k-points, spin-polarised, cell with vacuum): 7 s on one H100 GPU.", "r²SCAN single point, 2 runs (5 atoms, spin-polarised): 2.0 min (3,718 k-points) and 5.6 min (3,861 k-points) on 4 vCPUs (Intel Xeon).", "r²SCAN single point (20 atoms, 169 k-points, spin-polarised, cell with vacuum): 2.5 min on 16 vCPUs (AMD EPYC).", "r²SCAN relaxation in a fixed cell, 2 runs (spin-polarised, cell with vacuum): 35 s (15 atoms, 121 k-points, 4 steps) and 3.8 min (40 atoms, 45 k-points, 5 steps) on 16 vCPUs (AMD EPYC).", "r²SCAN single point, 4 runs (spin-polarised): from 44 s (15 atoms, 256 k-points, cell with vacuum) to 3.9 min (40 atoms, 91 k-points, cell with vacuum) on 16 vCPUs (AMD EPYC), summing to 6.9 min.", "Together these used 5.8 vCPU-hours and 15 s of an H100.", "These runs were for 4 cuts of its faces together."]}}